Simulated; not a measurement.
{"formula": "C3H6N7NaO2", "space_group": "C2/c", "property": "band gap", "method": {"name": "HSE06, without phonons or spin–orbit coupling, but for the values that name the coupling", "program": "dft", "known_error": "In our tests on crystals other than halides to which it gave 4 to 6 eV, HSE06 missed 14 measured band gaps by 0.4 eV on average, nearly always too narrow, and 28 edges of absorption by as much, either way."}, "notes": ["Coordinates of k are in the reciprocal axes of the conventional cell."], "values": {"band_gap_eV": 5.52, "gap_type": "direct", "valence_top_at": "zone-boundary point k = (1, 0, 0)", "conduction_bottom_at": "zone-boundary point k = (1, 0, 0)", "least_direct_gap_eV": 5.52, "band_gap_with_spin_orbit_eV": 5.52}, "structure": {"cell": {"a": 12.855, "b": 10.727, "c": 12.511, "beta": 119.43}, "sites": [["Na", "4a", 0, 0, 0], ["Na", "4e", 0, 0.0069, 0.25], ["C", "8f", 0.0028, 0.4866, 0.8769], ["C", "8f", 0.1714, 0.3464, 0.7103], ["C", "8f", 0.2117, 0.4558, 0.2291], ["O", "8f", 0.0827, 0.1407, 0.4215], ["O", "8f", 0.0818, 0.1356, 0.9116], ["N", "8f", 0.0509, 0.4002, 0.4018], ["N", "8f", 0.0837, 0.3962, 0.9149], ["N", "8f", 0.1191, 0.4617, 0.6832], ["N", "8f", 0.1687, 0.4226, 0.4585], ["N", "8f", 0.1877, 0.4572, 0.966], ["N", "8f", 0.1868, 0.0164, 0.2194], ["N", "8f", 0.2129, 0.1429, 0.2315], ["H", "8f", 0.0542, 0.2269, 0.4045], ["H", "8f", 0.0831, 0.227, 0.9147], ["H", "8f", 0.1205, 0.2609, 0.6853], ["H", "8f", 0.1663, 0.1102, 0.9583], ["H", "8f", 0.1696, 0.1457, 0.4609], ["H", "8f", 0.1976, 0.356, 0.2215]], "relaxed_in": "r²SCAN+rVV10", "starting_structure": "a measured one from the Crystallography Open Database"}, "ground_state": {"method": "r²SCAN+rVV10", "program": "dft", "energy_above_hull_meV_per_atom": 222, "band_gap_eV": 4.56, "magnetic_order": "none"}, "notes_on_the_results": {"notes": ["Spin–orbit coupling doesn't change the gap in r²SCAN on this structure, and so is taken not to change HSE06's."]}, "run_times": {"this_property": ["HSE06 single point with band energies (76 atoms, 9 k-points, bands at 5 k-points): 42 s on 16 vCPUs (AMD EPYC).", "r²SCAN single point, 2 runs (76 atoms): 7 s (16 k-points) and 23 s (63 k-points) on 16 vCPUs (AMD EPYC).", "r²SCAN single point with band energies, 2 runs (76 atoms, 16 k-points): 21 s (bands at 25 k-points) and 39 s (bands at 59 k-points) on 16 vCPUs (AMD EPYC).", "r²SCAN+SOC single point with band energies (76 atoms, 16 k-points, with a search for the band edges over many further k-points): 43 s on 16 vCPUs (AMD EPYC).", "Together these used 47 vCPU-minutes.", "Of these, the runs added for a study of the band edges with spin–orbit coupling (methods run: r²SCAN, r²SCAN+SOC) used 35 vCPU-minutes.", "A calculation may also rest on runs that weren't added for it."]}}